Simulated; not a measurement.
{"formula": "BaZrSe3", "space_group": "P6_3/mmc", "property": "relaxed structure and formation energy", "method": {"name": "r²SCAN+rVV10", "program": "dft", "known_error": "On compounds with a large volume per atom in our tests, it missed measured formation enthalpies by 0.06 eV per atom and volumes by 1.7% on average. Its competing phases and elements may have used one too. Put on one zero, their energies agreed within 0.13 meV per atom in nine of ten, but about one magnetic run in fifty ended in another state."}, "notes": ["A learned potential took the relaxation's first steps, and DFT finished it. No distortion of lower symmetry was looked for, except any that an order of spins or orbitals brings, so the crystal may be unstable against one.", "The hull is built from a list of measured and predicted phases of these elements, in the same method. Most of those were relaxed by a learned potential and then loosely by DFT, which in a few left the potential's cell as it was.", "In our tests the cohesive energies of 22 transition metals missed by 0.4 eV per atom on average, and a compound carries its elements' errors in proportion.", "The formation energy is relative to bcc Ba, ω-Zr (lower in r²SCAN+rVV10 than its usual form) and trigonal Se.", "A real form can lie above another if it is made at high pressure or temperature. DFT can also misrank two forms, as r²SCAN puts rutile above anatase, and hcp Co above bcc."], "caution": "Some of these results are doubtful; see the notes after them.", "structure": {"cell": {"a": 7.161, "c": 6.389}, "sites": [["Ba", "2c", "1/3", "2/3", 0.25], ["Zr", "2a", 0, 0, 0], ["Se", "6h", 0.8268, 0.6536, 0.25]], "relaxed_in": "r²SCAN+rVV10", "before_relaxation": {"source": "a calculated one from the Materials Project", "space_group": "P6_3/mmc", "cell": {"a": 7.263, "c": 6.449}, "sites": [["Ba", "2c", "1/3", "2/3", 0.25], ["Zr", "2a", 0, 0, 0], ["Se", "6h", 0.8274, 0.6548, 0.25]]}}, "values": {"formation_energy_eV_per_atom": -1.887, "energy_above_hull_meV_per_atom": 76, "cohesive_energy_eV_per_atom": 5.15, "band_gap_eV": 0.0, "states_at_fermi_level_per_eV_per_atom": 0.04, "unenhanced_sommerfeld_coefficient_mJ_per_K2_per_mol_of_atoms": 0.1, "density_g_per_cm3": 5.45, "volume_Å3_per_atom": 28.37, "magnetic_order": "none", "dimensions_of_bonding": 3, "is_polar": false, "nearest_neighbours_Å": {"Zr–Se": 2.68, "Ba–Se": 3.58}, "neighbours": {"Ba": "12 Se (6 at 3.58 and 6 at 3.76 Å) [BaSe₁₂ anticuboctahedron]", "Zr": "6 Se at 2.68 Å and 2 Zr at 3.19 Å [ZrSe₆ octahedron]", "Se": "2 Zr at 2.68 Å (73° apart) and 4 Ba (2 at 3.58 and 2 at 3.76 Å)"}, "lowest_mixture_of_other_formulas": [{"formula": "Ba15Zr14Se42", "space_group": "R-3c", "share_of_atoms": 0.947, "formation_energy_eV_per_atom": -1.967, "structure_is_from": "the Materials Project"}, {"formula": "ZrSe3", "space_group": "P2_1/m", "share_of_atoms": 0.053, "formation_energy_eV_per_atom": -1.243, "structure_is_from": "the Materials Project"}], "energy_above_that_mixture_meV_per_atom": 41}, "notes_on_the_results": {"notes": ["The states at the Fermi level are averaged over about 0.1 eV. Its bands overlap so little that this average may be what gives it most of them, so they and the Sommerfeld coefficient are only rough.", "In a separate calculation of its elastic constants at 0 K, a strain lowered the structure's energy, so it came out mechanically unstable. These values are for it undistorted.", "The crystal lies 76 meV per atom above another structure of this formula, one from the Materials Project in space group Pnma. That structure has a formation energy of −1.963 eV per atom and 27.3 Å³ per atom, and is listed with 20 atoms in its primitive cell. On its own mesh of k-points, that structure's gap is 0.6 eV in r²SCAN+rVV10 (a full calculation, which looks between those k-points, may find it up to 1 eV narrower, or closed).", "The relaxed crystal is itself among the listed phases, one from the Materials Project, and the Materials Project or the COD lists a sample in its space group.", "No lower state came from starting with parallel spins.", "Any gap is under 0.05 eV, as the valence and conduction bands touch or nearly do.", "Its bands, in r²SCAN+rVV10, touch or overlap only slightly, and that functional can close a real gap."]}, "run_times": {"relaxation_and_ground_state": ["r²SCAN+rVV10 single point, 6 runs (10 atoms): from 10 s (150 k-points, light settings) to 17 s (150 k-points, spin-polarised, light settings) on 4 vCPUs (AMD EPYC), summing to 81 s.", "r²SCAN+rVV10 relaxation (10 atoms, 80 k-points, 6 steps): 16 s on 4 vCPUs (AMD EPYC).", "r²SCAN+rVV10 single point with band energies, 2 runs (10 atoms, 6×6×6 k-mesh): 13 s (bands at 93 k-points) and 13 s (bands at 225 k-points) on 16 vCPUs (AMD EPYC).", "r²SCAN+rVV10 single point with band energies, 2 runs (10 atoms, 6×6×6 k-mesh): 15 s (bands at 21 k-points) and 19 s (bands at 17 k-points) on 4 vCPUs (AMD EPYC).", "Together these used 16 vCPU-minutes."]}}